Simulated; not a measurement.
{"material": "amorphous Ti₀.₉Sc₀.₁O₁.₉₅ on Ge", "family": "amorphous insulators on silicon, germanium and other cubic channels", "design": {"channel": "Ge", "host": "Ti", "guest": "Sc", "share": 0.1, "nitrogen": 0}, "what": "one cell of amorphous Ti₀.₉Sc₀.₁O₁.₉₅", "formula": "Sc4Ti32O70", "method": "Quenched from the melt with the learned potential PET-MAD, which also gave the vibrations, and relaxed with its cell in r²SCAN (our DFT code). The gap with vibrations is from one snapshot, so its difference from the gap at rest is noisy. A gap is at Γ. It passes over one filled level for every 20 anions, and up to as many empty ones that are spread over fewer than ten atoms. Our DFT code is version 0.2.0, and VASP is version 6.6.1, in our patched build r10. PET-MAD gives forces in two ways, as the gradient of its energy and by a quicker direct prediction, which needn't agree with it. This cell was quenched with the gradient, and the glasses in the method's own check against measurements with the direct forces. The optical permittivity is from r²SCAN in VASP.", "check_against_measurements": {"summary": "This method failed its check, against internal photoemission from one group on 12 channels and photoemission from seven groups on silicon. Between channels, a change in the insulator's conduction edge over the channel's valence edge was 0.68 eV off (root mean square), where 0.5 was allowed and predicting no change gives 0.70. A change of insulator was 0.69 eV off for electrons, against 0.64, and 0.87 for holes, against 0.92. Without silica, both were about twice as far off as predicting no change. Against internal photoemission, the conduction edges of insulators other than silica lay 0.5 eV too low on silicon, on average, and 0.5 eV too high on germanium. Barriers for holes were 0.7 eV too high on average, and Al₂O₃'s and HfO₂'s on silicon 0.9 to 2.3 eV too high. Nine of the alloy channels weren't compared, SiGe among them. The channel's gap, which the barrier for electrons subtracts, is unchecked, as are the density, the permittivity and the bonds.", "properties": {}}, "caveats": ["By our own rule, a cell is partly crystallised if its cations' strongest Bragg peak is over half a perfect crystal's. Glassy ones have 0.15 to 0.4 of it, and some lie between.", "The hybrid's gaps of these glasses can miss those of real films by about 2 eV either way. Silica's is 9.9 eV against a measured 8.9 (Afanas'ev and Stesmans, 2000)."], "quench_ps": 14.4, "partly_crystallised": false, "density_g_cm3": 3.262, "optical_permittivity_zz": 4.425, "gap_ev": {"r2scan": 3.345, "hse06": 4.538, "dielectric_dependent_pbe0": 5.072, "dielectric_dependent_pbe0_with_vibrations": 4.776}, "cations": {"Sc": {"anions_around": 5.5, "median_bond_angstrom": 2.075}, "Ti": {"anions_around": 5.219, "median_bond_angstrom": 1.911}}, "largest_force_left_ev_angstrom": 0.04, "structure_from_learned_potential": {"lattice_angstrom": [[11.239, 0.0, 0.0], [0.0, 11.239, 0.0], [0.0, 0.0, 11.239]], "sites_fractional": [["O", 0.9495, 0.8589, 0.3465], ["Sc", 0.7264, 0.9373, 0.8611], ["Ti", 0.9531, 0.0331, 0.3268], ["Ti", 0.9705, 0.8061, 0.6844], ["Ti", 0.8847, 0.0911, 0.6554], ["Ti", 0.6491, 0.4743, 0.7158], ["O", 0.635, 0.845, 0.7307], ["O", 0.5005, 0.1851, 0.1396], ["O", 0.36, 0.6903, 0.5298], ["O", 0.4124, 0.9619, 0.6643], ["O", 0.3132, 0.2391, 0.0469], ["O", 0.3264, 0.4486, 0.7628], ["O", 0.6413, 0.8781, 0.5056], ["Ti", 0.2471, 0.9596, 0.2857], ["O", 0.1874, 0.6024, 0.8521], ["Ti", 0.8562, 0.377, 0.5297], ["Sc", 0.7455, 0.6378, 0.5273], ["Ti", 0.37, 0.3578, 0.6361], ["Sc", 0.733, 0.4424, 0.0622], ["Ti", 0.4287, 0.2349, 0.2837], ["O", 0.9722, 0.9693, 0.1469], ["O", 0.8767, 0.9283, 0.734], ["O", 0.3407, 0.3708, 0.2474], ["O", 0.8798, 0.0187, 0.4925], ["O", 0.383, 0.9259, 0.1611], ["Ti", 0.7857, 0.8772, 0.4348], ["Ti", 0.1893, 0.6378, 0.2365], ["O", 0.7241, 0.3147, 0.4753], ["O", 0.0385, 0.0958, 0.6903], ["Ti", 0.5961, 0.7014, 0.8197], ["O", 0.1624, 0.8107, 0.2276], ["O", 0.9986, 0.6398, 0.2562], ["O", 0.5113, 0.233, 0.4182], ["O", 0.571, 0.7757, 0.175], ["O", 0.3889, 0.0228, 0.9393], ["Ti", 0.4106, 0.1023, 0.7938], ["O", 0.7515, 0.7505, 0.8965], ["Ti", 0.6632, 0.2021, 0.8453], ["Ti", 0.0689, 0.0236, 0.0202], ["O", 0.6232, 0.6317, 0.6615], ["O", 0.107, 0.0399, 0.3419], ["O", 0.0116, 0.3655, 0.4243], ["O", 0.4522, 0.6317, 0.056], ["Ti", 0.4839, 0.314, 0.0226], ["Ti", 0.3706, 0.5834, 0.4167], ["O", 0.1018, 0.3185, 0.1711], ["O", 0.1233, 0.8307, 0.6444], ["O", 0.0888, 0.5318, 0.61], ["O", 0.0402, 0.726, 0.0412], ["Ti", 0.2456, 0.3757, 0.1174], ["O", 0.4383, 0.2078, 0.6464], ["O", 0.7589, 0.7224, 0.3614], ["O", 0.7132, 0.9618, 0.039], ["O", 0.7535, 0.9567, 0.2922], ["O", 0.2963, 0.9096, 0.4213], ["O", 0.3495, 0.6587, 0.2646], ["O", 0.5369, 0.8242, 0.9349], ["Ti", 0.3614, 0.0774, 0.085], ["O", 0.325, 0.4328, 0.4911], ["Ti", 0.8831, 0.6854, 0.9643], ["Ti", 0.8396, 0.5961, 0.2775], ["O", 0.7991, 0.1153, 0.8136], ["O", 0.5263, 0.5606, 0.3589], ["O", 0.6584, 0.0997, 0.5886], ["Ti", 0.1473, 0.437, 0.4972], ["O", 0.0794, 0.3647, 0.8311], ["O", 0.9825, 0.7152, 0.8224], ["O", 0.5549, 0.4328, 0.1237], ["O", 0.4387, 0.6519, 0.8152], ["O", 0.5839, 0.0514, 0.7998], ["O", 0.3656, 0.4337, 0.9903], ["Ti", 0.16, 0.4704, 0.7498], ["Ti", 0.7113, 0.8663, 0.1611], ["Ti", 0.1348, 0.7556, 0.9182], ["O", 0.7026, 0.5828, 0.1777], ["O", 0.2893, 0.7541, 0.9807], ["O", 0.4852, 0.2363, 0.8742], ["O", 0.1072, 0.915, 0.9069], ["O", 0.6736, 0.3026, 0.7237], ["O", 0.8613, 0.4252, 0.1982], ["O", 0.7979, 0.4903, 0.6385], ["O", 0.896, 0.253, 0.6228], ["O", 0.0431, 0.1547, 0.934], ["O", 0.638, 0.5322, 0.8647], ["Ti", 0.3452, 0.5878, 0.9251], ["Ti", 0.4424, 0.8017, 0.0566], ["Sc", 0.2899, 0.8442, 0.582], ["Ti", 0.9946, 0.8059, 0.2032], ["O", 0.198, 0.0428, 0.1084], ["O", 0.8669, 0.7592, 0.5647], ["O", 0.1887, 0.5559, 0.3793], ["O", 0.9068, 0.1824, 0.275], ["O", 0.526, 0.4155, 0.6111], ["O", 0.6692, 0.2907, 0.9838], ["Ti", 0.9714, 0.3256, 0.2619], ["Ti", 0.5756, 0.9604, 0.6358], ["O", 0.1895, 0.3315, 0.6263], ["O", 0.8598, 0.5359, 0.9763], ["Ti", 0.5959, 0.2466, 0.5565], ["O", 0.1993, 0.5389, 0.1118], ["Ti", 0.1063, 0.2033, 0.7926], ["Ti", 0.5405, 0.5924, 0.199], ["O", 0.2574, 0.1554, 0.7939], ["O", 0.835, 0.52, 0.4177], ["O", 0.3298, 0.1135, 0.2814], ["O", 0.8398, 0.7609, 0.128]]}, "structure_after_r2scan": {"lattice_angstrom": [[11.355, -0.133, 0.192], [-0.133, 11.397, -0.283], [0.192, -0.283, 11.149]], "sites_fractional": [["O", 0.9492, 0.8591, 0.3485], ["Sc", 0.7288, 0.943, 0.8577], ["Ti", 0.9531, 0.0315, 0.3314], ["Ti", 0.9757, 0.8118, 0.6918], ["Ti", 0.8919, 0.0935, 0.6552], ["Ti", 0.6476, 0.4752, 0.7146], ["O", 0.6285, 0.8466, 0.7374], ["O", 0.4983, 0.191, 0.1368], ["O", 0.3587, 0.7043, 0.5301], ["O", 0.4115, 0.9687, 0.663], ["O", 0.3145, 0.2386, 0.0515], ["O", 0.3246, 0.4432, 0.7638], ["O", 0.6459, 0.8721, 0.5118], ["Ti", 0.2444, 0.9645, 0.2848], ["O", 0.1874, 0.5931, 0.8535], ["Ti", 0.8574, 0.3711, 0.5302], ["Sc", 0.7661, 0.6333, 0.5398], ["Ti", 0.3706, 0.3636, 0.6262], ["Sc", 0.7421, 0.4352, 0.0632], ["Ti", 0.4221, 0.2424, 0.2827], ["O", 0.9745, 0.9634, 0.1509], ["O", 0.8843, 0.9333, 0.7454], ["O", 0.3393, 0.3763, 0.2494], ["O", 0.8762, 0.0162, 0.4969], ["O", 0.3811, 0.9309, 0.1584], ["Ti", 0.7874, 0.8681, 0.4352], ["Ti", 0.1842, 0.6429, 0.2402], ["O", 0.7275, 0.3085, 0.4719], ["O", 0.0438, 0.1024, 0.6911], ["Ti", 0.5958, 0.7036, 0.8213], ["O", 0.156, 0.8144, 0.2247], ["O", 0.9942, 0.6416, 0.2544], ["O", 0.5034, 0.2505, 0.4157], ["O", 0.5752, 0.7722, 0.1755], ["O", 0.3875, 0.0307, 0.9315], ["Ti", 0.4079, 0.1097, 0.7872], ["O", 0.7495, 0.7523, 0.8925], ["Ti", 0.6617, 0.2069, 0.8353], ["Ti", 0.0728, 0.0145, 0.0253], ["O", 0.6314, 0.6303, 0.6625], ["O", 0.1045, 0.0422, 0.3455], ["O", 0.0145, 0.3638, 0.4215], ["O", 0.4491, 0.6259, 0.0611], ["Ti", 0.4812, 0.3156, 0.0219], ["Ti", 0.3623, 0.5972, 0.4116], ["O", 0.1026, 0.3157, 0.1703], ["O", 0.1258, 0.838, 0.6447], ["O", 0.0897, 0.5256, 0.617], ["O", 0.0365, 0.7172, 0.0383], ["Ti", 0.2469, 0.3778, 0.1206], ["O", 0.4322, 0.2153, 0.6447], ["O", 0.7665, 0.7091, 0.3735], ["O", 0.7195, 0.9651, 0.0372], ["O", 0.7541, 0.9436, 0.2949], ["O", 0.2916, 0.9169, 0.4182], ["O", 0.3366, 0.6806, 0.2703], ["O", 0.5299, 0.8212, 0.9456], ["Ti", 0.3616, 0.0792, 0.0819], ["O", 0.3254, 0.4507, 0.4896], ["Ti", 0.8782, 0.6861, 0.9579], ["Ti", 0.8437, 0.5832, 0.2825], ["O", 0.7968, 0.1214, 0.8005], ["O", 0.5136, 0.5678, 0.3452], ["O", 0.6345, 0.0987, 0.5747], ["Ti", 0.1506, 0.4386, 0.4944], ["O", 0.0797, 0.3544, 0.8337], ["O", 0.9854, 0.7141, 0.8203], ["O", 0.56, 0.4359, 0.1138], ["O", 0.4392, 0.6457, 0.8186], ["O", 0.5846, 0.0546, 0.7966], ["O", 0.3646, 0.4287, 0.9906], ["Ti", 0.1598, 0.4586, 0.7485], ["Ti", 0.7129, 0.8668, 0.1533], ["Ti", 0.1383, 0.7455, 0.9195], ["O", 0.7124, 0.5785, 0.1801], ["O", 0.2875, 0.7439, 0.9883], ["O", 0.4877, 0.2407, 0.8704], ["O", 0.1156, 0.9047, 0.9103], ["O", 0.6693, 0.3042, 0.7145], ["O", 0.8652, 0.4174, 0.1963], ["O", 0.8028, 0.4867, 0.6438], ["O", 0.8977, 0.2482, 0.6145], ["O", 0.0372, 0.1432, 0.9484], ["O", 0.6313, 0.5361, 0.863], ["Ti", 0.3445, 0.5811, 0.927], ["Ti", 0.4384, 0.7942, 0.0692], ["Sc", 0.2878, 0.856, 0.5787], ["Ti", 0.9923, 0.8033, 0.2005], ["O", 0.1997, 0.0429, 0.1103], ["O", 0.8757, 0.7645, 0.5712], ["O", 0.1841, 0.5604, 0.3797], ["O", 0.9097, 0.1758, 0.2775], ["O", 0.5272, 0.4178, 0.608], ["O", 0.6751, 0.2887, 0.9778], ["Ti", 0.971, 0.3193, 0.2611], ["Ti", 0.5739, 0.9592, 0.6385], ["O", 0.1946, 0.3344, 0.614], ["O", 0.8526, 0.5378, 0.9673], ["Ti", 0.592, 0.2472, 0.5512], ["O", 0.202, 0.5376, 0.1158], ["Ti", 0.1049, 0.1945, 0.8108], ["Ti", 0.5499, 0.5944, 0.1912], ["O", 0.2564, 0.1555, 0.7991], ["O", 0.8436, 0.5116, 0.4221], ["O", 0.3258, 0.1192, 0.2844], ["O", 0.8384, 0.7646, 0.1206]]}, "run_times": ["r²SCAN and HSE06 on the channel's crystal in our DFT code (8 atoms): 44 s on 16 vCPUs (Intel Xeon).", "melt and quench of the insulator on the channel with PET-MAD, 10 runs (231 atoms): 574 to 2,072 s each on 16 vCPUs (AMD EPYC, Intel Xeon).", "r²SCAN relaxation of the stack in our DFT code, 10 runs (231 atoms): 263 to 1,031 s each on 16 vCPUs (AMD EPYC, Intel Xeon).", "melt, quench and vibrations of the glass with PET-MAD, on its energy's gradient, 6 runs (106 atoms): 3,785 to 3,989 s each on 4 vCPUs (AMD EPYC).", "r²SCAN relaxation of the glass in our DFT code, 6 runs (106 atoms): 157 to 917 s each on 16 vCPUs (AMD EPYC, Intel Xeon).", "levels of the glass in our DFT code, once with HSE06 and twice with dielectric-dependent PBE0, 6 runs (106 atoms): 268 to 999 s each on 16 vCPUs (AMD EPYC, Intel Xeon)."]}